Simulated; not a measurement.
{"formula": "NbMoSn4", "space_group": "I4/mcm", "property": "altermagnetism and spin splitting", "method": {"name": "r²SCAN", "program": "dft", "known_error": "Its classing of a given order agreed with a second analysis for all 137 antiferromagnets in our tests, so it is as sure as the calculated order and structure."}, "notes": ["In the calculated order, spins are opposed in all of the Nb–Nb pairs at 4.84 Å and in none at 5.63 Å. The real crystal's pattern can be another.", "The values leave out spin–orbit coupling.", "The remaining notes are on the crystal's structure and ground state.", "r²SCAN puts grey tin, the reference for Sn, about 0.1 eV per atom too far below white tin, the metal (against the real difference in Mehl et al., arXiv:2010.07168). So a metal's formation energy can be about 0.1 eV too high for each Sn atom, as our fit to measured intermetallics also finds, with a wide scatter. That changes its energy above the hull only where elemental Sn is a competing phase.", "r²SCAN can give a metal moments that are too large, or that the real one lacks, and can choose the wrong order."], "structure": {"cell": {"a": 6.846, "c": 11.25}, "sites": [["Nb", "4c", 0, 0, 0], ["Mo", "4a", 0, 0, 0.25], ["Sn", "16l", 0.1525, 0.6525, 0.135]], "relaxed_in": "r²SCAN", "starting_structure": "a calculated one from the Alexandria database"}, "values": {"is_altermagnet": false, "largest_spin_moment_within_a_sphere_μB": 0.69, "best_other_order_less_best_altermagnet_meV_per_magnetic_atom": -36}, "ground_state": {"method": "r²SCAN", "program": "dft", "energy_above_hull_meV_per_atom": 79, "magnetic_order": "antiferromagnetic"}, "notes_on_the_results": {"notes": ["It isn't an altermagnet, since a translation takes one spin's atoms to the other's, which makes the two spins' bands the same at every k-point. Of the orders that were searched, the best altermagnet lies 36 meV per Nb higher. That compares the best order of each sort on the structure and k-points of the search's rougher runs, and so leaves out what each gains by relaxing."]}}